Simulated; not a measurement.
{"formula": "Cu4Au3", "space_group": "Immm", "property": "orbital make-up of the electronic states", "method": {"name": "r²SCAN, with Löwdin's projections of the states", "program": "our DFT code", "known_error": "In our tests on 61 crystals, our DFT code and VASP agreed within 0.05 eV on a centre and 1 point on a share nine times in ten, but another choice of orbitals often changes a share by 10 to 60% of itself, and typically moves a centre by 0.1 eV, or by 0.3 for an early metal's d and 0.7 for a metal's p."}, "notes": ["Our DFT code projects the states on free atoms' orbitals, made orthogonal by Löwdin's method, and our own script averages over energy, so counts and shares are approximate.", "A shell's centre is the mean energy of the middle 80% of its filled states, over all its element's atoms, and its marks are the means around their 10% and 90% points. Its count includes its share of the bonds, so a formally empty shell has one too.", "Energies are from the Fermi level, and states are counted down to −12 eV. A shell may have gaps between its marks, so its centre is a mean and needn't be a level. Weight in a distant band can pull a mark far out, and the centre too.", "Densities of states are of both spins, and are converged to about 5%, except beside narrow peaks and in dips. Those at the Fermi level are averaged over about 0.1 eV, so beside a steep edge they take in its tail.", "These states are calculated without spin–orbit coupling, which would split Au 5d."], "caution": "Some of these results are doubtful; see the notes after them.", "values": {"filled_shells": {"Cu 3d": {"electrons_per_atom": 9.8, "centre_eV": -2.59, "lower_mark_eV": -4.4, "upper_mark_eV": -1.7}, "Au 5d": {"electrons_per_atom": 9.7, "centre_eV": -4.96, "lower_mark_eV": -6.6, "upper_mark_eV": -2.4}}, "states_at_the_fermi_level_per_eV_per_atom": 0.28, "mean_states_per_eV_per_atom_in_ranges_from_the_fermi_level": {"−1.5 to 0 eV": 0.32, "−0.3 to 0 eV": 0.27, "0 to 0.3 eV": 0.28, "0 to 1.5 eV": 0.26}, "shares_at_the_fermi_level_percent": {"Cu 3d": 21, "Au 5d": 12, "the rest": 67}, "states_at_the_fermi_level_per_eV_per_atom_of_its_element": {"Cu 3d": 0.1, "Au 5d": 0.077}}, "structure": {"cell": {"a": 2.785, "b": 3.594, "c": 19.749}, "sites": [["Cu", "4i", 0, 0, 0.281], ["Cu", "4i", 0, 0, 0.4267], ["Au", "2a", 0, 0, 0], ["Au", "4i", 0, 0, 0.1468]], "relaxed_in": "r²SCAN", "starting_structure": "a calculated one from the Alexandria database"}, "ground_state": {"method": "r²SCAN", "program": "our DFT code", "energy_above_hull_meV_per_atom": 4, "magnetic_order": "none"}, "notes_on_the_results": {"notes": ["Within 1.5 eV of the Fermi level the density of states, per eV and atom and averaged over about 0.1 eV, is highest (0.75) at the lower end of that range. Within 1.5 eV of the Fermi level it is lowest (0.24) at the upper end of that range.", "The rest of the states lies in shells that aren't named, such as most elements' outer s, or in no orbital, as between the atoms. At the Fermi level it is so large that the named shells are a poor description. Most metals' empty p shells aren't projected on, so their neighbours' counts and shares take in part of that weight."]}, "run_times": {"this_property": ["Our DFT code, r²SCAN single point with density of states (7 atoms, 13×13×13 k-mesh, 24×24×24 k-mesh for the density of states): 72 s on 16 vCPUs (AMD EPYC)."]}}